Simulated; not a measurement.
{"material": "amorphous SiO₂/largely crystalline HfO₂ with an oxide layer of 75% Tc and 25% Be", "family": "dipole layers between amorphous silica and largely crystalline hafnia", "design": {"dopant": "Be", "codopant": "Tc", "share": 75}, "added_cations_1e14_per_cm2": {"Be": 1.81, "Tc": 5.44}, "method": "Learned potentials made this structure. NEP89 quenched the two films, and PET-MAD relaxed them, and then, with every mass set to 25 u, melted the middle of the stack at 5000 K, held it at 3200 K for 4.5 ps, cooled it to 1400 K in 9 ps and then to 100 K, and relaxed it. r²SCAN at 500 eV (PAW, Γ point, dipole correction) then relaxed it for up to 12 steps, towards 0.12 eV/Å. Atoms tagged 0 stayed where the potentials put them, and those tagged 2 moved as one body. The undoped stacks' and crystalline oxides' values were calculated beforehand in the DFT code, with the same PAW files. A threshold shift is the vacuum step of a blank, which is the same stack with a layer of HfO₂, less this stack's. In trials with Tc alone, no chain of bonds joined the silica to the hafnia in 8 of 11 cells. The shift of such a cell is that of two separate faces with the oxide between them, and not of a bonded gate stack.", "check_against_measurements": "This method missed its check: for six elements, differences between mean shifts were 0.32 V off, where 0.25 was allowed and predicting no change gives 0.44. That supports a large change's direction, and not its size. The other quantities are unchecked. No measured shift was compared for Be. No measured shift was compared for Tc.", "limits": "There is no silicon channel, gate metal or fixed charge, and the layer was put at the interface by hand. The potentials have no explicit long-range electrostatics. PET-MAD's energies favour large dipoles more than r²SCAN's do, so it probably exaggerates differences between layers. The slab's free faces can set its gap. The melt's height is fixed by an assumed volume for each oxide, which the added thickness mostly repeats.", "note": "This is one small glass. Its step scatters from glass to glass by 0.6 to 1.2 V, depending on the layer, so only the mean of many is a prediction. A state's shares are as the DFT code divides it among the atoms, and another division would give other shares.", "zero_of_the_shifts": "The blank only adds HfO₂ to HfO₂, which should shift nothing, yet its vacuum step lies 0.26 ± 0.05 V from that of the stack with no layer, for an unknown cause. So the zero of these shifts is unsure by about that much, and those from the blank were mostly more negative than the measured ones.", "r2SCAN": {"vacuum_step_hafnia_less_silica_eV": -2.625, "slab_gap_eV": 0.696, "highest_filled_state_shares": {"Si": 0.03, "O": 0.95, "Hf": 0.0, "Tc": 0.0, "Be": 0.02}, "lowest_empty_state_shares": {"Si": 0.0, "O": 0.45, "Hf": 0.03, "Tc": 0.52, "Be": 0.0}, "threshold_shift_V": 1.081, "largest_force_left_eV_per_angstrom": 0.086, "dopants": {"Be": {"effective_coordination_number": 2.8, "oxygen_bond_angstrom": 1.53, "share_of_its_oxygens_on_Si": 0.33, "share_of_its_oxygens_on_Hf": 0.5}, "Tc": {"effective_coordination_number": 4.0, "oxygen_bond_angstrom": 1.728, "share_of_its_oxygens_on_Si": 0.08, "share_of_its_oxygens_on_Hf": 0.46}}, "Si_O_Si_bridges": 45, "oxygens_on_one_Si": 6, "O_O_bonds": 0}, "structure_from_the_learned_potentials": {"cell_angstrom": [10.5, 10.5, 31.0], "elements": "Si O Si Si Si O O O O Si O O Si O O O O O Si O O Si O O Si Si O Si O Si O O O O Si O O Si O Si O O O Si Si O Si Si Si O Si O O O Si O O O O O O O O Si O O O O O Si O O Hf O Hf O O O O O O Hf O O O Hf Hf O Hf O O Hf Hf Hf O O Hf O Hf O O Hf Hf Hf O Hf O O O Hf O O Hf Hf Hf O O O O O O Hf O O Hf O O O O O O O O O O Hf O O Hf Hf O O O O O O O Tc O O Tc O Tc O O Tc Be Tc O O O O O O Be O O Tc O O O O O O O", "tags": "0000100111000100000111001101100111011011100001101100001110011011110010002212121222122121222221112111211221222211221221211221112222211111121111111111111111111111111111111111111", "positions_angstrom": [[8.664, 9.329, 6.126], [10.185, 8.838, 6.065], [7.684, 6.596, 5.979], [7.259, 2.282, 8.405], [7.845, 9.479, 12.578], [2.057, 10.131, 6.047], [5.978, 1.662, 7.611], [2.249, 6.093, 11.245], [4.454, 7.489, 11.766], [2.76, 2.362, 8.994], [9.453, 3.037, 5.132], [3.985, 9.291, 7.522], [4.941, 5.082, 6.152], [0.058, 8.136, 10.343], [10.035, 4.465, 7.381], [1.264, 8.725, 8.111], [8.048, 9.364, 7.646], [1.68, 3.224, 8.178], [7.469, 8.053, 8.445], [3.728, 9.963, 12.428], [3.52, 7.351, 9.32], [1.175, 1.963, 14.505], [6.226, 5.941, 5.636], [8.746, 0.332, 5.516], [5.173, 4.352, 9.094], [3.728, 6.512, 10.699], [8.416, 2.32, 7.289], [9.183, 0.873, 10.382], [4.163, 3.108, 9.15], [5.539, 1.998, 6.065], [4.389, 0.881, 5.795], [6.29, 9.333, 12.278], [1.959, 9.898, 10.419], [7.879, 1.464, 9.634], [3.386, 0.126, 6.836], [2.186, 2.186, 10.496], [0.455, 4.91, 9.76], [2.026, 5.938, 6.0], [8.582, 0.045, 11.62], [4.821, 9.097, 11.67], [6.683, 3.708, 9.018], [6.88, 1.986, 5.142], [7.811, 8.13, 5.378], [4.512, 8.522, 8.823], [0.859, 4.606, 8.295], [10.108, 2.037, 11.03], [1.052, 2.479, 11.602], [1.22, 8.806, 6.489], [0.782, 5.377, 11.255], [4.761, 5.283, 10.367], [9.922, 4.499, 5.752], [8.8, 5.603, 5.357], [1.813, 5.718, 7.6], [5.887, 7.891, 8.304], [9.255, 7.496, 11.019], [0.947, 4.013, 12.104], [2.256, 1.087, 15.451], [4.932, 5.23, 7.756], [3.539, 5.602, 5.534], [9.847, 6.083, 11.561], [10.1, 0.0, 9.362], [0.9, 5.006, 5.236], [4.898, 9.476, 10.074], [0.766, 9.346, 9.536], [8.033, 7.772, 9.944], [8.674, 8.104, 12.394], [4.967, 3.49, 5.841], [1.839, 7.519, 5.746], [0.812, 6.79, 13.615], [8.409, 1.913, 5.718], [7.998, 6.759, 7.593], [3.024, 1.074, 8.08], [6.314, 5.206, 24.342], [7.426, 3.456, 24.052], [4.75, 0.099, 21.735], [10.147, 10.454, 23.854], [8.506, 9.736, 17.466], [7.756, 1.707, 25.866], [8.647, 8.753, 22.05], [4.947, 1.704, 25.818], [10.146, 3.449, 23.85], [3.65, 10.453, 25.441], [8.754, 5.242, 18.593], [2.178, 10.453, 24.049], [7.427, 10.458, 24.052], [9.066, 0.02, 15.574], [1.062, 1.703, 24.331], [6.049, 5.07, 22.046], [1.064, 8.704, 24.334], [2.506, 8.704, 25.863], [2.505, 1.706, 25.857], [8.902, 3.454, 25.439], [1.064, 5.202, 24.332], [9.962, 3.447, 21.803], [6.143, 0.12, 20.195], [8.023, 9.875, 14.121], [6.315, 8.708, 24.34], [4.713, 0.822, 16.737], [9.808, 7.07, 21.84], [5.759, 5.603, 19.003], [4.898, 10.456, 23.858], [7.322, 5.031, 20.468], [9.597, 3.433, 18.374], [8.901, 10.456, 25.441], [7.758, 5.205, 25.868], [2.228, 1.671, 20.563], [10.2, 1.704, 25.81], [4.948, 5.205, 25.816], [2.176, 6.954, 24.05], [6.312, 1.707, 24.341], [8.829, 1.585, 21.843], [0.12, 8.567, 18.531], [3.65, 6.953, 25.442], [3.648, 3.454, 25.441], [10.043, 10.373, 21.758], [10.145, 6.952, 23.85], [4.948, 8.703, 25.813], [3.337, 6.663, 20.03], [2.505, 5.203, 25.862], [8.574, 1.747, 18.54], [6.106, 1.717, 22.192], [8.904, 6.954, 25.442], [7.758, 8.71, 25.867], [0.862, 1.697, 22.154], [4.871, 3.389, 21.732], [0.148, 6.524, 20.058], [4.897, 6.954, 23.857], [10.2, 5.202, 25.807], [4.897, 3.454, 23.858], [2.177, 3.455, 24.045], [10.2, 8.699, 25.81], [3.594, 1.793, 22.075], [10.384, 8.898, 15.368], [5.899, 8.859, 22.131], [0.486, 0.421, 19.934], [7.15, 8.844, 20.633], [0.896, 5.111, 22.147], [7.426, 6.957, 24.057], [7.491, 1.662, 20.306], [1.777, 5.172, 20.223], [3.194, 10.429, 20.537], [0.68, 8.679, 22.164], [2.638, 8.296, 14.964], [8.583, 3.472, 20.304], [6.624, 3.663, 14.533], [3.194, 3.747, 20.605], [8.707, 3.733, 16.417], [4.616, 6.888, 18.853], [3.479, 4.225, 16.363], [2.718, 1.712, 18.411], [1.132, 8.313, 14.236], [1.444, 3.504, 14.862], [9.939, 10.093, 18.512], [1.511, 1.661, 12.943], [1.277, 5.952, 15.926], [7.165, 3.031, 15.988], [9.33, 6.459, 19.246], [1.82, 4.469, 16.493], [6.144, 3.245, 20.14], [0.244, 0.48, 17.266], [1.192, 9.414, 12.9], [0.7, 3.19, 17.213], [10.196, 1.416, 14.79], [2.797, 9.62, 17.48], [2.341, 9.966, 11.869], [7.425, 1.303, 15.847], [0.593, 3.414, 20.023], [3.076, 0.702, 17.03], [5.594, 8.272, 19.215], [4.051, 6.985, 17.29], [8.108, 7.068, 20.14], [6.046, 3.361, 17.195], [1.872, 5.102, 18.262], [8.678, 10.151, 20.053], [8.795, 5.247, 21.939]]}, "structure_after_r2SCAN": {"cell_angstrom": [10.5, 10.5, 31.0], "elements": "Si O Si Si Si O O O O Si O O Si O O O O O Si O O Si O O Si Si O Si O Si O O O O Si O O Si O Si O O O Si Si O Si Si Si O Si O O O Si O O O O O O O O Si O O O O O Si O O Hf O Hf O O O O O O Hf O O O Hf Hf O Hf O O Hf Hf Hf O O Hf O Hf O O Hf Hf Hf O Hf O O O Hf O O Hf Hf Hf O O O O O O Hf O O Hf O O O O O O O O O O Hf O O Hf Hf O O O O O O O Tc O O Tc O Tc O O Tc Be Tc O O O O O O Be O O Tc O O O O O O O", "tags": "0000100111000100000111001101100111011011100001101100001110011011110010002212121222122121222221112111211221222211221221211221112222211111121111111111111111111111111111111111111", "positions_angstrom": [[8.664, 9.329, 6.126], [10.185, 8.838, 6.065], [7.684, 6.596, 5.979], [7.259, 2.282, 8.405], [7.847, 9.488, 12.578], [2.057, 10.131, 6.047], [5.978, 1.662, 7.611], [2.259, 6.101, 11.272], [4.46, 7.484, 11.783], [2.752, 2.356, 9.005], [9.453, 3.037, 5.132], [3.985, 9.291, 7.522], [4.941, 5.082, 6.152], [0.052, 8.136, 10.34], [10.035, 4.465, 7.381], [1.264, 8.725, 8.111], [8.048, 9.364, 7.646], [1.68, 3.224, 8.178], [7.469, 8.053, 8.445], [3.724, 9.944, 12.443], [3.517, 7.361, 9.338], [1.127, 2.025, 14.608], [6.226, 5.941, 5.636], [8.746, 0.332, 5.516], [5.168, 4.349, 9.089], [3.738, 6.511, 10.705], [8.416, 2.32, 7.289], [9.189, 0.886, 10.393], [4.147, 3.113, 9.176], [5.539, 1.998, 6.065], [4.389, 0.881, 5.795], [6.286, 9.33, 12.331], [1.954, 9.877, 10.432], [7.894, 1.481, 9.644], [3.386, 0.126, 6.836], [2.18, 2.175, 10.529], [0.455, 4.924, 9.764], [2.026, 5.938, 6.0], [8.569, 0.055, 11.627], [4.827, 9.089, 11.683], [6.676, 3.703, 9.024], [6.88, 1.986, 5.142], [7.811, 8.13, 5.378], [4.512, 8.522, 8.823], [0.859, 4.606, 8.295], [10.111, 2.028, 11.088], [1.054, 2.493, 11.639], [1.22, 8.806, 6.489], [0.793, 5.388, 11.252], [4.769, 5.288, 10.369], [9.922, 4.499, 5.752], [8.8, 5.603, 5.357], [1.813, 5.718, 7.6], [5.887, 7.891, 8.304], [9.252, 7.501, 11.021], [0.951, 4.033, 12.117], [2.223, 1.176, 15.587], [4.932, 5.23, 7.756], [3.539, 5.602, 5.534], [9.877, 6.11, 11.6], [10.112, 0.013, 9.385], [0.9, 5.006, 5.236], [4.902, 9.464, 10.092], [0.765, 9.343, 9.53], [8.026, 7.77, 9.957], [8.682, 8.118, 12.406], [4.967, 3.49, 5.841], [1.839, 7.519, 5.746], [0.805, 6.816, 13.765], [8.409, 1.913, 5.718], [7.998, 6.759, 7.593], [3.024, 1.074, 8.08], [6.32, 5.146, 24.578], [7.431, 3.396, 24.288], [4.738, 0.038, 21.97], [10.153, 10.394, 24.09], [8.531, 9.779, 17.606], [7.762, 1.647, 26.102], [8.655, 8.696, 22.298], [4.953, 1.644, 26.054], [10.152, 3.389, 24.086], [3.655, 10.393, 25.677], [8.729, 5.186, 18.86], [2.183, 10.393, 24.285], [7.433, 10.398, 24.288], [9.027, 0.005, 15.63], [1.068, 1.643, 24.567], [6.044, 5.005, 22.294], [1.07, 8.643, 24.57], [2.511, 8.644, 26.1], [2.51, 1.646, 26.093], [8.907, 3.394, 25.675], [1.07, 5.142, 24.568], [9.971, 3.398, 22.035], [6.139, 0.055, 20.446], [8.062, 9.905, 14.133], [6.32, 8.648, 24.576], [4.636, 0.76, 16.89], [9.823, 7.02, 22.077], [5.74, 5.544, 19.277], [4.904, 10.396, 24.094], [7.33, 4.969, 20.728], [9.579, 3.398, 18.589], [8.907, 10.396, 25.677], [7.764, 5.145, 26.104], [2.231, 1.639, 20.784], [10.205, 1.644, 26.046], [4.954, 5.145, 26.053], [2.182, 6.893, 24.286], [6.317, 1.647, 24.577], [8.84, 1.521, 22.091], [0.081, 8.662, 18.791], [3.656, 6.893, 25.678], [3.653, 3.393, 25.677], [10.053, 10.312, 21.978], [10.15, 6.892, 24.086], [4.954, 8.643, 26.05], [3.333, 6.626, 20.289], [2.51, 5.143, 26.099], [8.664, 1.646, 18.809], [6.11, 1.654, 22.423], [8.91, 6.894, 25.678], [7.764, 8.65, 26.104], [0.877, 1.654, 22.385], [4.866, 3.33, 21.968], [0.132, 6.469, 20.272], [4.902, 6.894, 24.093], [10.205, 5.142, 26.043], [4.902, 3.394, 24.094], [2.182, 3.395, 24.282], [10.206, 8.639, 26.046], [3.599, 1.739, 22.301], [10.429, 8.982, 15.469], [5.9, 8.799, 22.374], [0.458, 0.442, 20.159], [7.162, 8.789, 20.889], [0.903, 5.06, 22.368], [7.432, 6.897, 24.293], [7.495, 1.591, 20.58], [1.765, 5.118, 20.412], [3.191, 10.404, 20.736], [0.69, 8.622, 22.385], [2.668, 8.367, 15.003], [8.575, 3.399, 20.546], [6.512, 3.691, 14.795], [3.181, 3.702, 20.842], [8.584, 3.707, 16.692], [4.612, 6.832, 19.113], [3.435, 4.258, 16.452], [2.68, 1.667, 18.578], [1.15, 8.361, 14.305], [1.332, 3.573, 15.032], [9.909, 10.195, 18.671], [1.466, 1.742, 13.054], [1.267, 6.021, 16.137], [7.067, 2.988, 16.205], [9.298, 6.412, 19.495], [1.788, 4.513, 16.649], [6.145, 3.181, 20.388], [0.325, 0.536, 17.499], [1.185, 9.426, 12.939], [0.653, 3.247, 17.406], [10.174, 1.431, 14.959], [2.667, 9.597, 17.551], [2.353, 9.925, 11.861], [7.39, 1.275, 15.993], [0.582, 3.392, 20.228], [2.996, 0.686, 17.164], [5.568, 8.222, 19.477], [4.058, 6.923, 17.552], [8.085, 7.007, 20.391], [5.943, 3.217, 17.432], [1.93, 5.071, 18.451], [8.664, 10.096, 20.286], [8.801, 5.187, 22.185]]}, "run_times": ["melt and quench of 2 cells with the learned potential PET-MAD, 64 runs (175 atoms): 2,237 to 7,540 s each on 4 vCPUs (AMD EPYC, Intel Xeon).", "r²SCAN relaxation, 126 runs (175 atoms): 213 to 1,659 s each on 16 vCPUs (AMD EPYC, Intel Xeon).", "HSE06 single point, 3 runs (175 atoms): 982 to 1,616 s each on 16 vCPUs (AMD EPYC, Intel Xeon)."]}